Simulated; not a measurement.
{"formula": "NaRh6Si4", "space_group": "P-6m2", "property": "electric field gradients and quadrupole couplings", "method": {"name": "r²SCAN", "program": "dft", "known_error": "In our tests on 74 crystals, 83 quadrupole couplings of various elements lay typically 10% from the measured ones, and within 25% four times in five, though small ones can be far off."}, "notes": ["The gradients are for atoms at rest. Vzz is the tensor's principal value of largest size. A coupling is the size of eQVzz/h, for the isotope's tabulated quadrupole moment Q (Stone, IAEA, INDC(NDS)-0833, 2021). A site's number counts its element's sites in the structure's order."], "caution": "Some of these results are doubtful; see the notes after them.", "values": {"sites": {"Na": {"Vzz_1e21_V_per_m2": -0.39, "asymmetry": 0.0, "Vzz_axis": "along c", "isotope": "23Na", "quadrupole_coupling_size_MHz": 0.987, "highest_NQR_line_MHz": 0.493}, "Rh1": {"Vzz_1e21_V_per_m2": 4.83, "asymmetry": 0.73}, "Rh2": {"Vzz_1e21_V_per_m2": -6.69, "asymmetry": 0.74}, "Si1": {"Vzz_1e21_V_per_m2": 1.27, "asymmetry": 0.0}, "Si2": {"Vzz_1e21_V_per_m2": 3.54, "asymmetry": 0.39}}}, "structure": {"cell": {"a": 6.995, "c": 3.681}, "sites": [["Na", "1a", 0, 0, 0], ["Rh", "3j", 0.5337, 0.4663, 0], ["Rh", "3k", 0.197, 0.803, 0.5], ["Si", "1c", "1/3", "2/3", 0], ["Si", "3k", 0.8002, 0.1998, 0.5]], "relaxed_in": "r²SCAN", "starting_structure": "a calculated one, made by putting other elements into a structure from the Materials Project or the Crystallography Open Database and relaxing it with the learned potential PET-OMat"}, "ground_state": {"method": "r²SCAN", "program": "dft", "energy_above_hull_meV_per_atom": 0, "magnetic_order": "none"}, "notes_on_the_results": {"notes": ["At Rh1, Rh2, Si1 and Si2, a coarser mesh of k-points may change the gradient by up to a quarter, or by 0.04 × 10²¹ V/m² where it is small."]}, "run_times": {"this_property": ["r²SCAN single point with electric field gradients, 2 runs (11 atoms): 34 s (686 k-points) and 61 s (1,377 k-points) on 4 vCPUs (Intel Xeon)."]}}